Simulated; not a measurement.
{"formula": "YbGeI4", "space_group": "C2/m", "property": "relaxed structure and formation energy", "method": {"name": "r²SCAN+rVV10", "program": "our DFT code", "known_error": "On layered crystals in our tests, it missed measured formation enthalpies by 0.08 eV per atom and volumes by 1.9% on average. Its competing phases and elements may have used any of our builds. Put on one zero, their energies agreed within 0.13 meV per atom in nine of ten, but about one magnetic run in fifty ended in another state."}, "notes": ["The hull is built from a list of measured and predicted phases of these elements, in the same method. Most of those were relaxed by a learned potential and then loosely by DFT, which in a few left the potential's cell as it was.", "A label such as I1 counts that element's sites, in the structure's order.", "The formation energy is relative to fcc Yb, diamond Ge and solid I₂.", "Our list of phases has no other structure of this formula, so none was compared.", "r²SCAN binds trivalent Yb too weakly, by about 0.6 eV for each Yb atom beyond its usual error, and divalent YbCl₂ by 0.4, in our tests against measurement.", "With spin–orbit coupling a gap in r²SCAN+rVV10 is usually too narrow, so it needn't be nearer the real one than the gap without."], "caution": "Some of these results are doubtful; see the notes after them.", "values": {"formation_energy_eV_per_atom": -1.025, "energy_above_hull_meV_per_atom": 26, "cohesive_energy_eV_per_atom": 3.04, "band_gap_eV": 0.25, "gap_is_direct": false, "least_direct_gap_eV": 0.26, "density_g_per_cm3": 5.57, "volume_Å3_per_atom": 37.41, "magnetic_order": "none", "formation_energy_with_spin_orbit_eV_per_atom": -0.994, "band_gap_with_spin_orbit_eV": 0.0, "states_at_fermi_level_with_spin_orbit_per_eV_per_atom": null, "dimensions_of_bonding": 2, "is_polar": false, "nearest_neighbours_Å": {"Ge–I": 3.02, "Yb–I": 3.08}, "neighbours": {"Yb": "6 I (4 at 3.08 and 2 at 3.09 Å) [YbI₆ octahedron]", "Ge": "6 I (2 at 3.02 and 4 at 3.03 Å) [GeI₆ octahedron]", "I1": "2 Ge at 3.03 Å and 1 Yb at 3.09 Å", "I2": "1 Ge at 3.02 Å and 2 Yb at 3.08 Å"}, "lowest_mixture_of_other_formulas": [{"formula": "Yb2I5", "space_group": "P2_1/m", "share_of_atoms": 0.583, "formation_energy_eV_per_atom": -1.605, "structure_is_by_analogy": true}, {"formula": "GeI2", "space_group": "R-3m", "share_of_atoms": 0.375, "formation_energy_eV_per_atom": -0.307, "structure_is_from": "the Materials Project"}, {"formula": "Ge", "share_of_atoms": 0.042}], "energy_above_that_mixture_meV_per_atom": 26}, "structure": {"cell": {"a": 15.755, "b": 4.32, "c": 7.506, "beta": 118.53}, "sites": [["Yb", "2a", 0, 0, 0], ["Ge", "2d", 0, 0.5, 0.5], ["I", "4i", 0.1262, 0, 0.4661], ["I", "4i", 0.3721, 0, 0.0457]], "relaxed_in": "r²SCAN+rVV10", "before_relaxation": {"source": "a calculated one from the Open Quantum Materials Database", "space_group": "C2/m", "cell": {"a": 16.903, "b": 4.405, "c": 7.67, "beta": 116.73}, "sites": [["Yb", "2a", 0, 0, 0], ["Ge", "2d", 0, 0.5, 0.5], ["I", "4i", 0.1146, 0, 0.4541], ["I", "4i", 0.3834, 0, 0.0596]]}}, "notes_on_the_results": {"notes": ["DFT reaches this structure both by itself and after a learned potential has taken the relaxation's first steps. No distortion of lower symmetry was looked for, except any that an order of spins or orbitals brings, so the crystal may be unstable against one.", "The values with spin–orbit coupling rest on a further run, with no atom moved. All the others leave it out. In our tests on six compounds, our DFT code and VASP differed by 0.01 eV per atom on average in the coupling's effect on the formation energy. The states vary steeply with energy near the Fermi level, so their average can be far from the density at that level itself.", "With a gap as narrow as this crystal's, r²SCAN+rVV10 can put the wrong valley lowest, as it does in Ge.", "Through its 6 I, Yb shares edges with 2 Yb and 4 Ge. Through its 6 I, Ge shares edges with 4 Yb and 2 Ge.", "The strongest bonds, judged by their lengths, form layers, and the shortest contact between those is I–I at 4.17 Å.", "No moments survive from a start with parallel spins.", "The band gap is indirect, from Γ to the zone-boundary point k = (1, 0, −0.5). The least direct gap lies at the zone-boundary point k = (1, 0, −0.5). r²SCAN puts ytterbium's filled 4f states too high, so the real gap may be much wider than r²SCAN's. Here k is in the reciprocal axes of the conventional cell.", "With spin–orbit coupling any gap is at most 0.01 eV."]}, "run_times": {"relaxation_and_ground_state": ["The learned potential PET-MAD, first guess at the structure, which DFT may not use (6 atoms): 11 s on 4 vCPUs (AMD EPYC).", "Our DFT code, r²SCAN+rVV10 single point, 7 runs (6 atoms): from 8 s (48 k-points, light settings) to 32 s (192 k-points) on 4 vCPUs (Intel Xeon), summing to 2.2 min.", "Our DFT code, r²SCAN+rVV10 relaxation, 2 runs (6 atoms): 10 s (200 k-points, 3 steps) and 15 s (80 k-points, 7 steps) on 16 vCPUs (Intel Xeon).", "Our DFT code, r²SCAN+rVV10 relaxation, 2 runs (6 atoms): 14 s (45 k-points, 5 steps) and 14 s (48 k-points, 4 steps) on 4 vCPUs (Intel Xeon).", "Our DFT code, r²SCAN+rVV10 single point with band energies (6 atoms, 108 k-points, bands at 146 k-points): 21 s on 16 vCPUs (Intel Xeon).", "Our DFT code, r²SCAN+rVV10 single point with band energies (6 atoms, 108 k-points, bands at 20 k-points): 15 s on 4 vCPUs (Intel Xeon).", "Our DFT code, r²SCAN+rVV10+SOC single point with band energies (6 atoms, 48 k-points, bands at 10 k-points): 10 s on 16 vCPUs (Intel Xeon).", "Our DFT code, r²SCAN+rVV10+SOC single point with density of states (6 atoms, 108 k-points, 864-point k-mesh for the density of states): 4.4 min on 16 vCPUs (Intel Xeon).", "Together these used 97 vCPU-minutes."]}}